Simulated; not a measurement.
{"formula": "Ta5P4", "space_group": "I4/m", "property": "optical response and colour of a metal", "method": {"name": "r²SCAN", "program": "dft", "known_error": "In our tests on 21 metals, its reflectance near 633 nm missed the measured one by 4 percentage points in the median, but by 19 to 28 in copper, TiN and AuAl₂, and in an earlier test by 38 in VN."}, "notes": ["The spectrum is that of independent particles, without local fields or spin–orbit coupling. The free electrons' damping isn't calculated, but taken as 0.1 eV. The transitions between bands are smeared by 0.1 eV, and their lifetimes, which would smooth peaks and dips, are left out.", "A reflectance is a flat surface's at normal incidence, and the colour is that of its mirror reflection in daylight. They and ε are means over polarisations. The film is free-standing and has that mean ε, and the sunlight is AM1.5G. The sphere is far smaller than the wavelength, and a value for a range is a mean over photon energy.", "The lowest plasmon is taken as the first energy at which ε₁ rises through zero with an ε₂ under 2, or under 5 if that zero is sharp. The strongest peak of energy loss can lie far higher. Over 8 eV ε₁ often grazes zero, so the plasmon can be many eV wide, and another zero could have counted. Its energy hasn't been tested against measurement."], "structure": {"cell": {"a": 9.647, "c": 3.38}, "sites": [["Ta", "2a", 0, 0, 0], ["Ta", "8h", 0.3015, 0.3703, 0], ["P", "8h", 0.0569, 0.2733, 0]], "relaxed_in": "r²SCAN", "starting_structure": "a calculated one from the Alexandria database"}, "values": {"unscreened_plasma_energy_of_free_electrons_eV": 2.54, "least_unscreened_plasma_energy_over_polarisations_eV": 2.16, "polarisation_of_plasmon_and_onset": "along c", "lowest_plasmon_eV": 21.2, "interband_onset_eV": null, "reflectance_percent": {"450 nm": 43, "550 nm": 47, "633 nm": 50, "650 nm": 50}, "permittivity_at_633_nm": {"ε1": 2.9, "ε2": 18}, "interband_ε2": {"0.5 eV": 52, "0.75 eV": 48, "1 eV": 31, "1.25 eV": 27, "1.5 eV": 28, "2 eV": 18, "3 eV": 13, "5 eV": 11}, "colour_CIELAB": {"L*": 75, "a*": 1, "b*": 4, "C*": 5}, "sunlight_absorbed_by_an_opaque_piece_percent": 47, "daylight_through_a_10_nm_film_percent": 27, "width_of_hyperbolic_range_eV": 0.0, "absorption_of_a_small_sphere_in_water_um2_per_um3": {"400 to 700 nm": 14, "700 to 1350 nm": 4.9}, "mean_interband_ε2_from_800_to_2500_nm": 36}, "ground_state": {"method": "r²SCAN", "program": "dft", "energy_above_hull_meV_per_atom": 160, "magnetic_order": "none"}, "notes_on_the_results": {"notes": ["The free electrons' plasma energy is 2.54 eV (2.2 across c and 3.2 along c). The plasmon is given for light polarised along c, where the crystal conducts best. That polarisation's ε₁ first rises through zero at 0.45 eV, but with an ε₂ of 55 that is too damped to count as a plasmon. The lowest zero that is sharp, or has little loss, is the plasmon at 21.20 eV.", "For light polarised along c, the ε₂ of the transitions between bands is already over 1 at 0.3 eV, the lowest energy that is looked at, so no onset is given. A clear window, in which it stays under 1 just above the plasmon, is looked for only where the plasmon lies under 5 eV.", "At 633 nm, by axis, ε is 4.7 + 18i across c and −0.87 + 19i along c. Depending on the polarisation, it reflects 48% across c and 54% along c, a contrast of 6 points.", "The absorption of a small sphere of it in water has no strong, clear peak between 0.5 and 5 eV, but rises to 39 μm² per μm³ by 5 eV. The sphere's plasmon needs ε₁ near −3.5 and a small ε₂.", "From 1.53 eV to 2.08 eV, ε₁ is negative for one polarisation and positive for another, and that is the widest of several such stretches. But to count as hyperbolic it has to be larger in size than ε₂ in both, and no such range is 0.05 eV wide. Within that stretch it comes nearest at 1.68 eV, where ε is 4.1 + 23i across c and −3.2 + 25i along c."]}, "run_times": {"this_property": ["r²SCAN single point with independent-particle optics (9 atoms, 375 k-points, 116 bands, k·p interpolation between the k-points): 75 s on 4 vCPUs (Intel Xeon)."]}}